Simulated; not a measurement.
{"formula": "Na3Cr3SiS8", "space_group": "R-3m", "property": "Bader charges", "method": {"name": "r²SCAN, with Bader's analysis of the density", "program": "our DFT code", "known_error": "In our tests on over 100 crystals, our DFT code's and VASP's mean charges of an element differed by 0.01 e in the median, and by about 0.3 e at most, in perchlorates, where our DFT code's match a calculation with all the electrons."}, "notes": ["Sites are numbered by element in the order of the structure's list, and are given only where an element's atoms differ by 0.05 e or more.", "A Bader charge is not an oxidation state: in a salt it's usually smaller, and in an alloy it also counts how the atoms share the space.", "Our own script averages the atoms' charges, and gives any maximum of the density on a bond between two like atoms of a non-metal or metalloid to those atoms.", "The remaining notes are on the crystal's structure and ground state.", "r²SCAN can choose the wrong magnetic order, or give one to a crystal that really has none."], "caution": "The crystal's structure or ground state is in some doubt; see the notes after the results.", "values": {"mean_charges_e": {"Na": 0.86, "Cr": 1.43, "Si": 2.44, "S": -1.16}, "charges_of_unlike_sites_e": {"S1": -1.13, "S2": -1.17}, "mean_basin_volumes_Å3": {"Na": 9.2, "Cr": 9.7, "Si": 5.9, "S": 27.0}}, "structure": {"cell": {"a": 6.984, "c": 19.878}, "sites": [["Na", "9d", 0.5, 0, 0.5], ["Cr", "9e", 0.5, 0, 0], ["Si", "3a", 0, 0, 0], ["S", "6c", 0, 0, 0.2666], ["S", "18h", 0.1609, 0.8391, 0.0646]], "relaxed_in": "r²SCAN", "starting_structure": "a calculated one from the Alexandria database"}, "ground_state": {"method": "r²SCAN", "program": "our DFT code", "energy_above_hull_meV_per_atom": 13, "magnetic_order": "antiferromagnetic"}, "notes_on_the_results": {"notes": ["The remaining notes are on the crystal's structure and ground state.", "In its magnetic order, a distortion strains the crystal by up to 0.3% and shifts atoms by up to 0.03 Å, which is averaged out in the structure that is given.", "Without a U, the gap in r²SCAN of a compound with moments on an open d shell can be several times too narrow."]}, "run_times": {"this_property": ["Our DFT code, r²SCAN single point with Bader charges (30 atoms, 100 k-points, spin-polarised): 2.2 min on 16 vCPUs (Intel Xeon)."]}}